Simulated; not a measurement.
{"property": "core-level binding energies and their shifts (XPS)", "surface": "amorphous SiO₂ with 4.1 OH per nm²", "species": "What this step leaves on the surface.", "step": "Later ligand exchange, on amorphous SiO₂ with 4.1 OH per nm²: first Sb(NMe₂)₃ binds at O–H and loses NMe₂ as HNMe₂; and in this step the grafted group loses NMe₂ as HNMe₂ to another O–H", "equation": "O–H* + O–Sb(NMe₂)₂* → (O)₂Sb(NMe₂)* + HNMe₂", "notation": "A star marks what is bound to the surface. The atoms before a grafted atom count the surface's hydrogens that its ligands have taken, and it may be bonded to more. NMe₂ is dimethylamido.", "molecules": ["Sb(NMe₂)₃, tris(dimethylamido)antimony", "HNMe₂, dimethylamine"], "series": ["Core levels after a step on amorphous SiO₂ with 4.1 OH per nm²: first M(NMe₂)₃ binds at O–H and loses NMe₂ as HNMe₂; and in this step the grafted group loses NMe₂ as HNMe₂ to another O–H, changing the central atom M", "Core levels after a step on amorphous SiO₂ with 4.1 OH per nm²: first SbL₃ binds at O–H and loses L as HL; and in this step the grafted group loses L as HL to another O–H, changing the ligand L"], "slab": "The slab was cut from a glass that the learned potential PET-MAD-S 1.6 quenched from the melt, and that r²SCAN+rVV10 relaxed to zero stress. Its lower part is held, and the cut bonds there are capped with H or OH. That potential chose which silanols to condense, and annealed the top, and r²SCAN+rVV10 then chose among several forms. Here its cell has 60 O, 29 Si, 16 H, Sb, 2 C and N in all, on 1.45 nm², which makes 0.69 of the added species per nm². This is one patch of 1.5 nm² of one glass, whose sites differ from each other and from other patches'. It has strained small rings, and hollows about 5 Å deep. The clean face is metastable, as a rearranged form of a slab of 101 atoms lies about 1.6 eV lower in r²SCAN+rVV10.", "definition": "A binding energy is the energy that takes one electron out of that atom's core shell, with the other electrons relaxed and the nuclei held, as in the main line of an X-ray photoelectron spectrum (XPS). It counts from the clean face's vacuum level, with the substrate's own lines held where they are on the clean face, as spectra are aligned in practice. A measured spectrum counts from the sample's Fermi level, and so lies several eV lower, so it's the distances between the lines here, the substrate's included, that compare with one. A shift is this line less the other, so that a positive one is a higher binding energy. Its initial-state part is the change in the depth of the shell's Kohn–Sham level without a hole, and its final-state part is the rest, which is negative where the hole is better screened. Satellites, multiplets and vibrations are left out.", "method": "Plane-wave PAW DFT in VASP 6.6.1, in r²SCAN, HSE06 and PBEsol, all on that one structure, with a cutoff of 450 eV, real-space projectors, Gaussian smearing of 0.05 eV, the Γ point, and the Coulomb kernel cut off across the vacuum. The PAW files are O, Si_GW, H, Sb_d_GW, C and N_GW. Each energy is the difference of two self-consistent total energies, with and without the hole (ΔSCF). The hole is spherical and has no spin, and the rest of the core is frozen. The runs have no spin. The electron leaves the slab. Our own classical correction turns the thin slab, with a hole in every cell, into a thick solid with one hole. It treats the hole as a charge in a layered dielectric (after Komsa and Pasquarello, Phys. Rev. Lett. 110, 095505, 2013), whose permittivity is the slab's own answer to a field in r²SCAN. With a hole the bands' fillings are held, with few or no empty bands, so VASP's warnings of too few bands and of their order are expected. The energy is minimised until a step gains under 3 meV, or for at most 16 steps (twice, if those still gain over 30), in PBEsol from the ground state's orbitals, and then in each other functional from the last one's. That aims at the state which grows out of the ground state, though where the hole pulls an empty level down, electrons can drift into it. Charges are Bader's, from critic2, and count the hole's own. They're only a rough guide to a shift, since a hole makes its atom's basin swell, and the border between two atoms of one element moves easily. So a species' gain of Bader electrons overstates what the hole draws from the slab, most of all where its atom is bonded to the surface. A bond here is a distance within about 0.4 Å of the sum of two covalent radii.", "scale": "The calculation gives only differences, so each functional is made to match one measured line of each element, which no shift depends on: Sb 3d5/2 at 528.2 eV from the Fermi level in antimony (as given by the X-Ray Data Booklet), with HSE06 made to match r²SCAN on SbH3 gas instead; N 1s at 405.52 eV in NH3 gas (as given by Jana and Herbert, 2023); C 1s at 290.84 eV in CH4 gas (as given by Wang and Chong, 2025); O 1s at 539.9 eV in H2O gas (as given by Ozaki et al., 2016); Si 2p3/2 at 107.1 eV in SiH4 gas (our estimate from the 107.3 eV that Ozaki et al., 2016 give for Si 2p, which we take for the doublet's centre). ", "known_errors": "Our lab check was on OH, water and small molecules on oxides, half of them on TiO₂. r²SCAN missed 14 measured shifts between two lines of one element in one sample by 0.30 eV on average, or 11% of their mean size (HSE06 by 0.31 eV and PBEsol by 0.29 eV), and by 1.1 at most, and had the right sign in 14 of the 14 of 0.2 eV or more. It missed 4 distances between lines of unlike elements by 0.34 eV on average, or 0.16% (HSE06 by 0.26 eV and PBEsol by 0.53 eV), and by 0.5 at most. That met our own marks. It had no case like this one, with such a species on this sort of substrate, so these values' errors may be larger. The scale of Sb is set in a metallic crystal, and carries over to other materials less well. On such scales r²SCAN's binding energies of gases were off from measurements by -0.1 to +0.1 eV for Sn, -1.2 to -0.3 eV for Ti, -1.1 to -0.3 eV for Cr, +0.3 to +0.4 eV for Fe and +0.2 to +0.9 eV for Co (at most 0.3%), and no other element was tested. A distance between such a line and another element's has that error too, and shifts between like compounds should be surer. On the molecules by which we chose the PAW files, r²SCAN's shifts differed on average from those of all-electron PySCF, whose whole core relaxes, by 0.01 eV for Sb (0%; 3 molecules; 0.03 eV in the final-state part alone), 0.04 eV for N (1%; 8 molecules; 0.02 eV in the final-state part alone), 0.05 eV for C (1%; 10 molecules; 0.03 eV in the final-state part alone), 0.03 eV for O (2%; 8 molecules; 0.05 eV in the final-state part alone) and 0.18 eV for Si (7%; 6 molecules; 0.11 eV in the final-state part alone). In tests on a few insulators and semiconductors, a line moved by 0.03 eV on average and 0.16 at most with the holes twice as far apart, at the same coverage (21 holes, in PBEsol); by 0.03 eV on average and 0.10 at most with a thicker slab (9 holes, in PBEsol); by 0.01 eV on average and 0.08 at most with a finer k-mesh (15 holes, in PBEsol); by 0.03 eV on average and 0.13 at most with a cutoff of 600 eV and exact projectors (9 holes, in r²SCAN). Between our thin slabs of one compound, the distance of the substrate's own lines from each other varies by up to about 0.4 eV (0.7 in SrTiO₃). No shift of a surface species from a free molecule was checked against measurements, and such a one also has the error of the face's vacuum level. The lines are for this coverage, and include the field of the species in the other cells. In three PBEsol tests outside metals, a quarter of the coverage moved a line by 0.14 to 0.37 eV, or 14 to 27% of the species' change to the vacuum level. A line also depends on its structure: bonds 0.02 Å shorter moved one molecule's Hf 4f by 0.22 eV.", "substrate": {"about": "Its own lines are of a hole on one atom near the clean slab's middle, which is only 5 Å under its outermost atoms, moved by their initial-state shifts to the mean of that element's atoms there.", "binding_energy_eV": {"Si 2p3/2": {"r²SCAN": 108.86, "HSE06": 108.91, "PBEsol": 108.59}, "O 1s": {"r²SCAN": 538.2, "HSE06": 538.17, "PBEsol": 538.16}}, "standard_deviation_of_those_atoms'_levels_in_r²SCAN_eV": {"Si": 0.18, "O": 0.16}, "electronic_permittivity_in_the_slab's_middle_in_r²SCAN": 2.3, "change_of_the_vacuum_level_from_the_clean_face's_in_r²SCAN_eV": -0.31}, "lines": [{"line": "Sb 3d5/2", "atom": "Sb1", "which_is": "Sb in C2H6NSb, bonded to N, and to 2 O of the surface", "atoms_like_it_with_itself": 1, "bond_lengths_ang": {"N": [1.98], "surface O": [1.97, 2.03]}, "height_over_the_clean_face's_outermost_heavy_atom_ang": 0.3, "doubt": "Its energy was slow to settle, probably as electrons drifted into a level that the hole pulls down. So every functional's value may include some or all of that transfer, and a measured line may be split, or lie higher. ", "binding_energy_eV": {"r²SCAN": 535.96, "HSE06": 536.11, "PBEsol": 535.88}, "shifts": [{"from": "free Sb(NMe2)3's Sb bonded to 3 N", "eV": {"r²SCAN": 1.27, "HSE06": 1.31, "PBEsol": 1.21}, "initial-state_part_in_r²SCAN_eV": 1.55, "final-state_part_in_r²SCAN_eV": -0.28}], "in_r²SCAN": {"bader_charge_without_and_with_the_hole_e": [1.89, 2.24], "species'_gain_of_bader_electrons_with_the_hole": 0.34, "correction_for_the_hole's_images_already_included_eV": 2.44}}, {"line": "N 1s", "atom": "N2", "which_is": "N in C2H6NSb, bonded to 2 C and Sb", "atoms_like_it_with_itself": 1, "bond_lengths_ang": {"C": [1.45, 1.45], "Sb": [1.98]}, "height_over_the_clean_face's_outermost_heavy_atom_ang": 2.1, "doubt": "Its energy was slow to settle, probably as electrons drifted into a level that the hole pulls down. So every functional's value may include some or all of that transfer, and a measured line may be split, or lie higher. ", "binding_energy_eV": {"r²SCAN": 403.86, "HSE06": 403.91, "PBEsol": 404.04}, "shifts": [{"from": "free Sb(NMe2)3's N bonded to 2 C and Sb", "eV": {"r²SCAN": 0.55, "HSE06": 0.55, "PBEsol": 0.54}, "initial-state_part_in_r²SCAN_eV": 0.99, "final-state_part_in_r²SCAN_eV": -0.44}], "in_r²SCAN": {"bader_charge_without_and_with_the_hole_e": [-1.32, -1.2], "species'_gain_of_bader_electrons_with_the_hole": 0.18, "correction_for_the_hole's_images_already_included_eV": 2.53}}, {"line": "C 1s", "atom": "C3", "which_is": "C in C2H6NSb, bonded to 3 H and N", "atoms_like_it_with_itself": 2, "bond_lengths_ang": {"H": [1.09, 1.1, 1.1], "N": [1.45]}, "height_over_the_clean_face's_outermost_heavy_atom_ang": 2.3, "doubt": "Its energy was slow to settle, probably as electrons drifted into a level that the hole pulls down. So every functional's value may include some or all of that transfer, and a measured line may be split, or lie higher. ", "binding_energy_eV": {"r²SCAN": 291.12, "HSE06": 291.12, "PBEsol": 291.17}, "shifts": [{"from": "free Sb(NMe2)3's C bonded to 3 H and N", "eV": {"r²SCAN": 0.22, "HSE06": 0.2, "PBEsol": 0.25}, "initial-state_part_in_r²SCAN_eV": 0.65, "final-state_part_in_r²SCAN_eV": -0.43}], "in_r²SCAN": {"bader_charge_without_and_with_the_hole_e": [0.38, -0.74], "species'_gain_of_bader_electrons_with_the_hole": 0.1, "range_of_the_like_atoms'_initial-state_shifts_from_this_one_eV": [0.0, 0.15], "correction_for_the_hole's_images_already_included_eV": 2.58}}, {"line": "O 1s", "atom": "O4", "which_is": "surface O bonded to Si, and to Sb of the species", "atoms_like_it_with_itself": 2, "bond_lengths_ang": {"Si": [1.61], "species Sb": [2.03]}, "hydrogen_bonds": ["accepted from O, 1.76 Å from the H"], "height_over_the_clean_face's_outermost_heavy_atom_ang": -0.7, "doubt": "Its energy was slow to settle, probably as electrons drifted into a level that the hole pulls down. So every functional's value may include some or all of that transfer, and a measured line may be split, or lie higher. ", "binding_energy_eV": {"r²SCAN": 536.9, "HSE06": 536.87, "PBEsol": 536.98}, "shifts": [{"from": "the substrate's own line", "eV": {"r²SCAN": -1.3, "HSE06": -1.3, "PBEsol": -1.19}, "initial-state_part_in_r²SCAN_eV": -0.7, "final-state_part_in_r²SCAN_eV": -0.6}], "in_r²SCAN": {"bader_charge_without_and_with_the_hole_e": [-1.49, -0.86], "range_of_the_like_atoms'_initial-state_shifts_from_this_one_eV": [0.0, 0.07], "correction_for_the_hole's_images_already_included_eV": 2.36}}], "agreement_of_the_functionals": {"shifts_whose_sign_they_agree_on": 4, "shifts_whose_sign_they_disagree_on": 0, "their_mean_span": "0.07 eV, or 8% of the shifts' mean size"}, "clean_face's_top_atoms'_binding_energies_in_r²SCAN_eV": ["O bonded to H and Si, 0.0 Å deep: 537.80", "O bonded to H and Si, 0.4 Å deep: 538.92", "O bonded to 2 Si, 2.8 Å deep: 538.15"], "structure": {"about": "In Å, with z along the outward normal. The atoms with lines are numbered, and the rest of the species and the slab's nearest atoms follow.", "cell_ang": [[12.048, 0.0, 0.0], [-0.184, 12.041, 0.0], [0.0, 0.0, 25.0]], "atoms": ["Sb1 0.00 0.00 0.00", "N2 -0.33 0.72 1.82", "C3 -0.59 2.13 2.05", "O4 -1.52 0.96 -0.93", "C -0.94 -0.16 2.80", "H -2.02 -0.01 2.88", "H -0.77 -1.21 2.53", "H -0.50 0.01 3.79", "H -0.07 2.74 1.31", "H -0.21 2.41 3.04", "H -1.66 2.37 2.01", "Si -1.73 2.34 -1.73", "H -2.66 -0.31 -0.49", "O 1.25 1.42 -0.52", "O -2.72 -1.26 -0.28", "O -2.89 3.20 -1.02", "O -2.07 2.00 -3.30", "O -0.33 3.19 -1.73", "Si 1.18 2.63 -1.57", "O -2.90 -1.29 -2.92", "O 2.14 3.84 -1.04", "Si -2.63 -2.21 -1.58", "O 1.19 -3.24 -0.62", "H -3.00 4.14 -1.23"]}, "run_times": ["the ground state of a slab in VASP, in PBEsol and then r²SCAN and then HSE06, with its answer to a field (109 atoms): 2,920 s on 16 vCPUs (AMD EPYC).", "a core hole of a slab in VASP, in PBEsol and then r²SCAN and then HSE06, 4 runs (109 atoms): 1,110 to 1,883 s each on 16 vCPUs (AMD EPYC, Intel Xeon)."]}